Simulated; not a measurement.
{"formula": "Cu6IrO8Cl", "space_group": "Fm-3m", "property": "band gap", "method": {"name": "HSE06, without phonons or spin–orbit coupling, but for the values that name the coupling", "program": "dft", "known_error": "In our tests on nine magnetic oxides of copper, HSE06's gap was always wider than the measured one, by 1.4 eV on average."}, "notes": ["Whether the gap is direct is judged in the zone of the magnetic cell, which is twice as large as the crystal's primitive cell and folds its bands.", "That is with the moments along c, and is only an estimate, since a magnet's band edges may be other states in the two methods.", "The remaining notes are on the crystal's structure and ground state.", "r²SCAN can choose the wrong magnetic order, or give one to a crystal that really has none."], "caution": "The crystal's structure or ground state is in some doubt; see the notes after the results.", "values": {"band_gap_eV": 2.46, "gap_type": "direct", "least_direct_gap_eV": 2.46, "band_gap_with_spin_orbit_eV": 2.44, "sizes_of_the_largest_moments_within_atomic_spheres_μB": {"Cu": 0.72}}, "structure": {"cell": {"a": 9.045}, "sites": [["Cu", "24d", 0, 0.25, 0.25], ["Ir", "4a", 0, 0, 0], ["O", "32f", 0.1352, 0.1352, 0.1352], ["Cl", "4b", 0.5, 0.5, 0.5]], "relaxed_in": "r²SCAN", "starting_structure": "a calculated one, made by putting other elements into a structure from the Materials Project or the Crystallography Open Database and relaxing it with the learned potential PET-OMat"}, "ground_state": {"method": "r²SCAN", "program": "dft", "energy_above_hull_meV_per_atom": 0, "band_gap_eV": 0.44, "band_gap_with_spin_orbit_eV": 0.42, "magnetic_order": "antiferromagnetic"}, "notes_on_the_results": {"notes": ["The gap with spin–orbit coupling is HSE06's, less the 0.02 eV that the coupling takes from the gap in r²SCAN on this structure.", "The coupling changes the ground state's gap by at most a third, and on average narrows its direct gaps by under a third of the least one, so the bands are taken not to be inverted by it.", "The remaining notes are on the crystal's structure and ground state.", "In its magnetic order, a distortion shifts atoms by up to 0.04 Å, which is averaged out in the structure that is given.", "The ground state's band edges weren't searched for again with spin–orbit coupling, so its gap with that may be too wide."]}, "run_times": {"this_property": ["HSE06 single point with band energies (32 atoms, 32 k-points, bands at 3 k-points, spin-polarised): 2.7 min on 32 vCPUs (Intel Xeon)."]}}